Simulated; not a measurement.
{"title": "On fluorinated monoclinic ZrO₂(-111), with 18.0 F per nm², one Zr atom takes 1 I in exchange for the surface's halide", "sort": "ligand exchange", "process": "A model of a step in thermal atomic layer etching. Materials and reagents are varied systematically, so this pair needn't be a known or workable etch.", "surface": "fluorinated monoclinic ZrO₂(-111), with 18.0 F per nm². The reacting atom is one of the top Zr atoms, chosen for its bonds to F. As prepared it has 5 F and 3 O as neighbours, of which 1 F is terminal. But the starting surface here is a rebuilt form that a search found, 0.85 eV below the prepared one in r²SCAN+rVV10, in which the Zr atom has already come out onto the surface, 6.4 Å from its site, and has 6 F as neighbours. An O and an F have also traded sites 8 Å from that atom, which gives 0.2 eV of that gain.", "notation": "Each energy is that of its equation's right side less the left, so it's negative where energy is released. What isn't in square brackets is a gas.", "series": [{"series": "On fluorides and fluorinated surfaces, a metal atom takes 1 I in exchange for the surface's halide", "what_changes": "the surface", "here": "fluorinated monoclinic ZrO₂(-111), with 18.0 F per nm²"}, {"series": "On fluorinated monoclinic ZrO₂(-111), with 18.0 F per nm², one Zr atom takes 1 of an anionic ligand in exchange for the surface's halide", "what_changes": "the ligand", "here": "I"}, {"series": "On fluorinated monoclinic ZrO₂(-111), with 18.0 F per nm², one Zr atom takes one I after another", "what_changes": "their number", "here": 1}], "method": {"slab": "The slab was cut from the bulk crystal, with 3 trilayers, of which the lowest is held. Some of the top layer's O were each exchanged for two F, at places that were sought with the learned potential PET-MAD and ranked in r²SCAN+rVV10. That layer is an oxyfluoride, with about a quarter of the F below the surface. Its back has the same ending, which is held too. For this record DFT relaxed all but the 48 held atoms of the slab's 132 (Zr₃₆O₄₈F₄₈), in a periodic cell of 11.97 by 12.18 Å at 114° (1.33 nm²) that is 30 Å high.", "dft": "Plane-wave PAW DFT in our DFT code, with a cutoff of 570 eV (around which the plane waves fade out), the Γ point alone, Gaussian smearing of 0.02 eV and a dipole correction. Each gas is one molecule in a box, at the same cutoff. Structures were converged on r²SCAN+rVV10's own forces, to 0.03 eV/Å unless a doubt says otherwise, by our optimiser, in which a learned potential only chooses the next point. Each energy is then a single point with a search for lower electronic states, magnetic ones included. The values in HSE06-D3(BJ), rev-vdW-DF2, RPBE and ωB97M-V are such single points on r²SCAN+rVV10's structures, and not those methods' own minima or saddles. RPBE has no dispersion term, so can put a state that dispersion binds, as it does a large adsorbed molecule, far too high.", "search": "Each changed surface was searched with the potential PET-MAD-S 1.6, learned from r²SCAN without spin, with D3(BJ) added, in 528 to 768 relaxations from random starts, short hot dynamics, ligands placed anew and hops of anions. Only forms in which every ligand is whole and bonded to the reacting atom, and no other metal atom has moved by over 1.6 Å, were counted. Those counts include a deeper search, from new starts and with more moves of anions, for the starting surface, the surface with 1 I on its Zr atom and 1 F fewer and the surface without its Zr atom and 4 F. The prepared surface stays the start unless DFT puts another form over 0.1 eV lower. A further search began from a form of the state before that DFT had relaxed. The vacancy was also searched without the limit on moves, which found nothing over 0.1 eV below the given form. More starts were then made from these states' forms and their relatives' (with other ligands, or more or fewer, on this slab or a like one), and most were first relaxed and ranked with a second learned potential. Such a start led DFT to the given form of [the starting surface], [the surface with 1 I on its Zr atom and 1 F fewer] and [the surface without its Zr atom and 4 F]. This record's counts and times leave out that ranking, and the starts that weren't kept. Molecules' shapes and spins were searched with the learned potential OrbMol-v2. DFT relaxed the lowest one or few of each, and its own lowest is given. A lower form may exist."}, "known_errors": ["This sort missed our check against the temperatures at which chlorosilanes and TiCl₄ begin to etch fluoride powders, which tests only an order. Over 17 cases, the energy of an atom's whole removal from one flat face in r²SCAN+rVV10 put 28 of 38 like pairs (74%) in the measured order, where the mark was 75% and chance gives 50%. Those cases rest on seven slabs, and no other ligand or sort of surface was tested.", "A search with twice the effort and another seed led DFT to a form of one of the changed surfaces over 0.1 eV lower in 11 of 46 repeated cases (by up to 1.33 eV). Those repeats were made without any deeper search. On halides, slabs with 1.5 to 2.1 times the atoms changed 12 cases' energies by 0.076 eV on average (2.1% of their mean size), and by at most 0.22. VASP, on the same structures and where it found the same total moments, changed 26 cases' energies by 0.035 eV on average (1.3% of their mean size), and by at most 0.18. A finer k-mesh changed 24 cases' energies by 0.007 eV on average (0.2% of their mean size), and by at most 0.08.", "With two or more ligands on the atom, one search alone can miss a far lower form. ", "Molecules and crystals passed our check of the changes between like cases, against measured or tabulated enthalpies, which include the vibrations that these energies lack. r²SCAN+rVV10's mean errors, with their shares of the enthalpies' mean size, were 0.17 eV (5%) for 19 sublimations of halides, 0.10 eV (9%) for 13 gaseous dimers and adducts, 0.31 eV (33%) for 9 gas reactions that each exchange two to four F for Cl (half of it from InF₃ alone) and 0.33 eV (35%) for 4 reactions that form gaseous acetylacetonates. In the first two groups its values mostly lie above the enthalpies. On r²SCAN+rVV10's structures the four shares were 4, 8, 50 and 52% in HSE06-D3(BJ); 11, 10, 39 and 46% in rev-vdW-DF2; 43, 42, 41 and 53% in RPBE; 4, 5, 35 and 24% in ωB97M-V.", "Energies are electronic ones, extrapolated to no smearing, with no zero-point, thermal or entropy terms and no spin–orbit coupling. They hold for this slab and coverage, and the slab's size wasn't varied for this case.", "These are differences between minima. No barrier was calculated, nor any decomposition of the ligands, and each gas is the one written molecule, though some would condense or form larger ones."], "values": [{"quantity": "energy to take up the last ligand from its acid", "definition": "[the starting surface] + HI → [the surface with 1 I on its Zr atom and 1 F fewer] + HF", "eV": {"r²SCAN+rVV10": 0.33, "HSE06-D3(BJ)": 0.18, "rev-vdW-DF2": 0.4, "RPBE": 0.51, "ωB97M-V": 0.36}, "agreement": "The 4 methods with dispersion agree on the sign, and span 0.22 eV, or 67% of r²SCAN+rVV10's value. RPBE, without dispersion, has the same sign as r²SCAN+rVV10."}, {"quantity": "energy for the atom to leave with its ligands", "definition": "[the surface with 1 I on its Zr atom and 1 F fewer] → [the surface without its Zr atom and 4 F] + ZrF₃I", "eV": {"r²SCAN+rVV10": 2.63, "HSE06-D3(BJ)": 2.52, "rev-vdW-DF2": 2.06, "RPBE": 0.74, "ωB97M-V": 2.7}, "agreement": "The 4 methods with dispersion agree on the sign, and span 0.64 eV, or 24% of r²SCAN+rVV10's value. RPBE, without dispersion, has the same sign as r²SCAN+rVV10."}, {"quantity": "energy for the atom to leave as its plain halide", "definition": "[the starting surface] → [the surface without its Zr atom and 4 F] + ZrF₄", "eV": {"r²SCAN+rVV10": 2.66, "HSE06-D3(BJ)": 2.46, "rev-vdW-DF2": 2.09, "RPBE": 0.89, "ωB97M-V": 2.71}, "agreement": "The 4 methods with dispersion agree on the sign, and span 0.62 eV, or 23% of r²SCAN+rVV10's value. RPBE, without dispersion, has the same sign as r²SCAN+rVV10."}, {"quantity": "energy of the whole removal from this site", "definition": "[the starting surface] + HI → [the surface without its Zr atom and 4 F] + ZrF₃I + HF", "eV": {"r²SCAN+rVV10": 2.96, "HSE06-D3(BJ)": 2.7, "rev-vdW-DF2": 2.46, "RPBE": 1.25, "ωB97M-V": 3.06}, "agreement": "The 4 methods with dispersion agree on the sign, and span 0.60 eV, or 20% of r²SCAN+rVV10's value. RPBE, without dispersion, has the same sign as r²SCAN+rVV10."}], "states": {"about": "All of these are r²SCAN+rVV10's, unless a key names another method. An atom's number is its place in the cell, and a bonded neighbour is any atom within about 1.3 times the sum of the covalent radii. A slab's gap and edges are those of the whole thin slab at its k-points, surface states and underside included, so they aren't the material's own. Where a molecule has no bound empty level, its LUMO is a state of its box. The dipole is the whole cell's, and is positive where its positive end is on top. Numbers differ from state to state. Positions are those of the reacting atom, its ligands and their bonded neighbours, or of the atoms around a vacancy, with the vacuum along +z.", "each": [{"state": "the starting surface", "formula": "Zr₃₆O₄₈F₄₈", "other_starts_relaxed_by_dft_lie_higher_by_eV": [0.19, 0.33, 0.33, 0.37, 0.37, 0.43, 0.43, 0.85], "bonded_neighbours_Å": {"Zr112": "F128 1.89, F131 1.89, F95 1.90, F124 2.22, F130 2.22, F127 2.24"}, "bonds_that_tie_it_to_the_surface_Å": {"Zr112": [2.22, 2.22, 2.24]}, "bader_charges_e": {"Zr112": 2.82}, "gap_eV": {"r²SCAN+rVV10": 4.6, "HSE06-D3(BJ)": 5.74}, "band_edges_from_the_vacuum_eV": {"r²SCAN+rVV10": {"highest_filled": -9.79, "lowest_empty": -5.18}, "HSE06-D3(BJ)": {"highest_filled": -10.65, "lowest_empty": -4.91}}, "dipole_e_Å": -0.2, "positions_Å": "F95 0.27 -3.77 18.82; Zr112 -0.48 -2.16 18.16; F124 -1.20 -0.70 16.65; F127 0.88 -2.41 16.40; F128 -1.99 -1.82 19.26; F130 -1.85 -3.40 16.92; F131 0.73 -0.84 18.77"}, {"state": "the surface with 1 I on its Zr atom and 1 F fewer", "formula": "Zr₃₆O₄₈IF₄₇", "other_starts_relaxed_by_dft_lie_higher_by_eV": [0.19, 0.21, 0.37, 0.44, 0.49, 1.1, 1.41, 1.41], "bonded_neighbours_Å": {"Zr111": "F127 1.88, F130 1.88, F129 2.21, F123 2.22, F126 2.23, I132 2.74"}, "bonds_that_tie_it_to_the_surface_Å": {"Zr111": [2.21, 2.22, 2.23]}, "ligands'_bonds_to_metal_atoms_Å": ["I: I132–Zr111 2.74"], "rise_from_its_starting_place_Å": 0.0, "bader_charges_e": {"Zr111": 2.67, "I132": -0.55}, "gap_eV": {"r²SCAN+rVV10": 2.25, "HSE06-D3(BJ)": 2.97}, "band_edges_from_the_vacuum_eV": {"r²SCAN+rVV10": {"highest_filled": -7.46, "lowest_empty": -5.21}, "HSE06-D3(BJ)": {"highest_filled": -7.91, "lowest_empty": -4.93}}, "dipole_e_Å": -0.22, "positions_Å": "Zr111 -0.47 -2.16 18.16; F123 -1.21 -0.71 16.65; F126 0.87 -2.40 16.39; F127 -1.98 -1.80 19.23; F129 -1.83 -3.38 16.92; F130 0.68 -0.77 18.71; I132 0.68 -4.37 19.30"}, {"state": "HI", "formula": "HI", "bonded_neighbours_Å": {"H1": "I2 1.61"}, "bader_charges_e": {"H1": -0.06, "I2": 0.06}}, {"state": "HF", "formula": "HF", "bonded_neighbours_Å": {"H1": "F2 0.92"}, "bader_charges_e": {"H1": 0.72, "F2": -0.72}}, {"state": "the surface without its Zr atom and 4 F", "formula": "Zr₃₅O₄₈F₄₄", "other_starts_relaxed_by_dft_lie_higher_by_eV": [0.06, 0.09, 0.1, 0.12, 0.15, 1.17, 1.21, 1.3, 1.33, 1.37], "bonded_neighbours_Å": {"F123": "Zr105 1.89", "F126": "Zr111 1.89", "F121": "Zr102 1.89", "Zr105": "F123 1.89, F99 2.23, O92 2.12, O109 2.15, O89 2.19, O86 2.23, O79 2.25", "F124": "Zr106 1.90", "Zr112": "F127 1.88, F117 2.12, F100 2.24, F114 2.41, O85 2.06, O109 2.15, O89 2.16", "Zr106": "F124 1.90, F119 2.19, O88 2.11, O108 2.13, O85 2.16, O91 2.25, O80 2.30"}, "gap_eV": {"r²SCAN+rVV10": 4.55, "HSE06-D3(BJ)": 5.69}, "dipole_e_Å": 0.01, "positions_Å": "Zr105 8.45 9.46 14.56; Zr106 14.61 13.20 14.60; Zr112 11.37 10.92 15.24; F121 5.50 10.90 16.69; F123 8.24 9.57 16.44; F124 14.81 12.93 16.47; F126 4.81 7.33 17.01"}, {"state": "ZrF₃I", "formula": "ZrIF₃", "bonded_neighbours_Å": {"Zr1": "F4 1.89, F3 1.89, F2 1.89, I5 2.72"}, "bader_charges_e": {"Zr1": 2.59, "F2": -0.68, "F3": -0.68, "F4": -0.68, "I5": -0.56}, "homo_lumo_gap_eV": {"r²SCAN+rVV10": 4.82, "HSE06-D3(BJ)": 5.56}, "positions_Å": "Zr1 8.31 8.23 7.94; F2 8.45 9.50 6.54; F3 8.22 6.51 7.18; F4 9.87 8.34 9.01; I5 6.10 8.72 9.45"}, {"state": "ZrF₄", "formula": "ZrF₄", "bonded_neighbours_Å": {"Zr1": "F5 1.90, F3 1.90, F2 1.90, F4 1.90"}, "bader_charges_e": {"Zr1": 2.75, "F5": -0.69}}]}, "run_times": ["r²SCAN+rVV10 relaxation in our DFT code, with the learned potential PET-MAD choosing the steps, 39 runs (127 to 132 atoms): 41 to 286 s each on 16 vCPUs (AMD EPYC, AMD EPYC 9755, Intel Xeon).", "r²SCAN+rVV10 single point in our DFT code, with a search for lower electronic states, 39 runs (127 to 132 atoms): 79 to 359 s each on 16 vCPUs (AMD EPYC, AMD EPYC 9755, AMD EPYC 9R45, Intel Xeon, Intel Xeon 6975P-C).", "search for low forms with the learned potential PET-MAD and D3(BJ), 9 runs (127 to 132 atoms): 928 to 5,855 s each on 16 vCPUs (AMD EPYC, Intel Xeon).", "search for low forms with the learned potential PET-MAD and D3(BJ), 2 runs (132 atoms): 2,909 to 4,368 s each on 32 vCPUs (AMD EPYC, Intel Xeon).", "rev-vdW-DF2 single point in our DFT code, with a search for lower electronic states, 4 runs (127 to 132 atoms): 92 to 159 s each on 16 vCPUs (AMD EPYC 9755).", "RPBE single point in our DFT code, with a search for lower electronic states, 4 runs (127 to 132 atoms): 79 to 88 s each on 16 vCPUs (AMD EPYC 9755).", "HSE06-D3(BJ) single point in our DFT code, with a search for lower electronic states, 4 runs (127 to 132 atoms): 18 to 21 s each on one H100.", "ωB97M-V single point in our DFT code, with a search for lower electronic states, 4 runs (127 to 132 atoms): 46 to 52 s each on one H100.", "search for a molecule's low forms with the learned potential OrbMol-v2, 4 runs (2 to 5 atoms): 9 to 17 s each on 8 vCPUs (AMD EPYC, Intel Xeon).", "r²SCAN+rVV10 relaxation of a molecule in our DFT code, with the learned potential OrbMol-v2 choosing the steps, 4 runs (2 to 5 atoms): 12 to 20 s each on 16 vCPUs (AMD EPYC).", "r²SCAN+rVV10 single point of a molecule in our DFT code, with a search for lower electronic states, 4 runs (2 to 5 atoms): 32 to 153 s each on 8 vCPUs (AMD EPYC, Intel Xeon).", "rev-vdW-DF2 single point of a molecule in our DFT code, with a search for lower electronic states, 4 runs (2 to 5 atoms): 18 to 56 s each on 8 vCPUs (AMD EPYC, AMD EPYC 9755).", "RPBE single point of a molecule in our DFT code, with a search for lower electronic states, 4 runs (2 to 5 atoms): 9 to 31 s each on 8 vCPUs (AMD EPYC, AMD EPYC 9755).", "HSE06-D3(BJ) single point of a molecule in our DFT code, with a search for lower electronic states, 2 runs (2 atoms): 19 to 23 s each on 8 vCPUs (AMD EPYC).", "ωB97M-V single point of a molecule in our DFT code, with a search for lower electronic states, 2 runs (2 atoms): 66 to 90 s each on 8 vCPUs (AMD EPYC).", "HSE06-D3(BJ) single point of a molecule in our DFT code, with a search for lower electronic states (5 atoms): 34 s on 16 vCPUs (Intel Xeon).", "ωB97M-V single point of a molecule in our DFT code, with a search for lower electronic states (5 atoms): 75 s on 16 vCPUs (AMD EPYC).", "HSE06-D3(BJ) single point of a molecule in our DFT code, with a search for lower electronic states (5 atoms): 12 s on one H200.", "ωB97M-V single point of a molecule in our DFT code, with a search for lower electronic states (5 atoms): 14 s on one H200."]}